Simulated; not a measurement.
{"formula": "Hf4Ti2Ga3C3", "space_group": "C2/c", "property": "orbital make-up of the electronic states", "method": {"name": "r²SCAN, with Löwdin's projections of the states", "program": "our DFT code", "known_error": "In our tests on 61 crystals, our DFT code and VASP agreed within 0.05 eV on a centre and 1 point on a share nine times in ten, but another choice of orbitals often changes a share by 10 to 60% of itself, and typically moves a centre by 0.1 eV, or by 0.3 for an early metal's d and 0.7 for a metal's p."}, "notes": ["Our DFT code projects the states on free atoms' orbitals, made orthogonal by Löwdin's method, and our own script averages over energy, so counts and shares are approximate.", "A shell's centre is the mean energy of the middle 80% of its filled states, over all its element's atoms, and its marks are the means around their 10% and 90% points. Its count includes its share of the bonds, so a formally empty shell has one too.", "Energies are from the Fermi level, and states are counted down to −17 eV. A shell may have gaps between its marks, so its centre is a mean and needn't be a level. Weight in a distant band can pull a mark far out, and the centre too.", "Densities of states are of both spins, and are converged to about 5%, except beside narrow peaks and in dips. Those at the Fermi level are averaged over about 0.1 eV, so beside a steep edge they take in its tail.", "The rest of the states lies in shells that aren't named, such as most elements' outer s, or in no orbital, as between the atoms. Most metals' empty p shells aren't projected on, so their neighbours' counts and shares take in part of that weight.", "These states are calculated without spin–orbit coupling, which would split Hf 5d."], "values": {"filled_shells": {"Hf 5d": {"electrons_per_atom": 2.9, "centre_eV": null, "lower_mark_eV": null, "upper_mark_eV": -0.5}, "Ti 3d": {"electrons_per_atom": 2.8, "centre_eV": -2.2, "lower_mark_eV": -6.2, "upper_mark_eV": -0.4}, "Ga 4s": {"electrons_per_atom": 1.2, "centre_eV": -6.01, "lower_mark_eV": -8.5, "upper_mark_eV": -2.8}, "Ga 4p": {"electrons_per_atom": 2.3, "centre_eV": -2.38, "lower_mark_eV": null, "upper_mark_eV": -0.7}, "C 2p": {"electrons_per_atom": 3.3, "centre_eV": -3.47, "lower_mark_eV": -5.0, "upper_mark_eV": -2.2}}, "states_at_the_fermi_level_per_eV_per_atom": 0.31, "mean_states_per_eV_per_atom_in_ranges_from_the_fermi_level": {"−1.5 to 0 eV": 0.57, "−0.3 to 0 eV": 0.41, "0 to 0.3 eV": 0.28, "0 to 1.5 eV": 0.36}, "shares_at_the_fermi_level_percent": {"Hf 5d": 47, "Ti 3d": 30, "Ga 4p": 14, "C 2p": 3, "Ga 4s": 2, "the rest": 4}, "states_at_the_fermi_level_per_eV_per_atom_of_its_element": {"Hf 5d": 0.44, "Ti 3d": 0.56, "Ga 4s": 0.022, "Ga 4p": 0.17, "C 2p": 0.04}}, "structure": {"cell": {"a": 9.646, "b": 5.569, "c": 14.018, "beta": 103.23}, "sites": [["Hf", "8f", 0.1142, 0.0823, 0.0927], ["Hf", "8f", 0.2187, 0.0838, 0.4073], ["Ti", "8f", 0.0569, 0.4162, 0.9192], ["Ga", "4e", 0, 0.8773, 0.25], ["Ga", "8f", 0.1471, 0.4361, 0.2499], ["C", "4c", 0.25, 0.25, 0], ["C", "8f", 0.082, 0.254, 0.5]], "relaxed_in": "r²SCAN", "starting_structure": "a calculated one from the Open Quantum Materials Database"}, "ground_state": {"method": "r²SCAN", "program": "our DFT code", "energy_above_hull_meV_per_atom": 20, "magnetic_order": "none"}, "notes_on_the_results": {"notes": ["Part of Hf 5d lies far down, among the s bands, which pull its lower mark down to −8.2 eV, and can pull its centre too, which comes out at −2.87 eV, so neither is given as a value.", "Part of Ga 4p lies far down, among the s bands, which pull its lower mark down to −6.8 eV, so that isn't given as a value.", "Within 1.5 eV of the Fermi level the density of states, per eV and atom and averaged over about 0.1 eV, is highest (0.94) at −1.35 eV. It stays above half of that from −1.78 to −0.78 eV, which reaches beyond those 1.5 eV. Within 1.5 eV of the Fermi level it is lowest (0.27) at +0.10 eV."]}, "run_times": {"this_property": ["Our DFT code, r²SCAN single point with density of states (24 atoms, 192 k-points, 980-point k-mesh for the density of states): 6.3 min on 16 vCPUs (Intel Xeon)."]}}